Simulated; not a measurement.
{"formula": "Ca2YW2O8(AsO4)", "space_group": "I4_1/a", "property": "quasiparticle band gap", "method": {"name": "G₀W₀ from r²SCAN, without phonons or spin–orbit coupling, but for the values that name the coupling", "program": "dft", "known_error": "In our tests on 47 oxides of early transition metals, G₀W₀ from r²SCAN was nearly always too wide: by 0.3 eV on average against ten band gaps, and by 1.2 against 37 edges of absorption. With Ti, V or Cr that is probably partly because our basis is incomplete."}, "notes": ["Whether the gap is direct is left open, since the calculated cell is nearly 3 copies of a smaller one, whose bands it folds together.", "For the gap with spin–orbit coupling, each band edge is moved as the coupling moves it in r²SCAN.", "Excitons absorb light below this gap: by some tens of meV in a covalent semiconductor, by up to several tenths of an eV in an oxide, and by 1 to 4 eV where molecular ions or separate groups, such as NO₂⁻ or VO₄³⁻, hold them.", "The DFT code gives the quasiparticle levels, and our own scripts extrapolate them in plane waves and k-points and interpolate them onto a denser mesh of k-points."], "caution": "Some of these results are doubtful; see the notes after them.", "values": {"band_gap_eV": 6.3, "gap_type": null, "least_direct_gap_eV": null, "numerical_error_eV": 0.07, "quasiparticle_weight_at_valence_top": 0.77, "quasiparticle_weight_at_conduction_bottom": 0.81, "gap_between_the_same_states_in_r²SCAN_eV": 4.34, "gap_between_the_same_states_with_bare_exchange_eV": 14.6, "band_gap_with_spin_orbit_eV": 6.28}, "structure": {"origin_choice": 2, "cell": {"a": 5.144, "c": 33.953}, "sites": [["Ca", "8e", 0, 0.25, 0.4591], ["Y", "4a", 0, 0.25, 0.125], ["W", "8e", 0, 0.25, 0.2978], ["As", "4b", 0, 0.25, 0.625], ["O", "16f", 0.1345, 0.0089, 0.2665], ["O", "16f", 0.1592, 0.474, 0.071], ["O", "16f", 0.1852, 0.0427, 0.5976]], "relaxed_in": "r²SCAN", "starting_structure": "a measured one from the Crystallography Open Database"}, "ground_state": {"method": "r²SCAN", "program": "dft", "energy_above_hull_meV_per_atom": 0, "band_gap_eV": 4.34, "band_gap_with_spin_orbit_eV": 4.32, "magnetic_order": "none"}, "notes_on_the_results": {"notes": ["Those differ slightly, which adds to the error of any difference between the runs, and can by itself fail a check.", "On 25 k-points, with the screening and the empty bands cut off at 100 eV, G₀W₀'s gap is an unconverged 6.10 eV. Extrapolating the mesh, from 9 and 25 points, changes that by 0.00 eV. Extrapolating the basis, by runs with harder PAW files and cutoffs of up to 260 eV on a coarser mesh, and by a remainder that is fitted to higher cutoffs in small cells, changes it by +0.20 eV. An edge lies between the mesh's points, where the correction is interpolated. The numerical error is about ±0.07 eV, mostly from the basis.", "Spin–orbit coupling changes r²SCAN's gap by under 0.02 eV."]}, "run_times": {"this_property": ["G₀W₀@r²SCAN quasiparticle energies with their ground state, 2 runs (36 atoms, 1,166 bands, 100 eV screening cutoff): 19 s (9 k-points) and 48 s (2×2×2 k-mesh) on 16 vCPUs.", "G₀W₀@r²SCAN quasiparticle energies with their ground state (36 atoms, 25 k-points, 1,166 bands, 100 eV screening cutoff): 76 s on 60 vCPUs (Intel Xeon).", "G₀W₀@r²SCAN quasiparticle energies with their ground state (36 atoms, 2×2×2 k-mesh, 1,271 bands, 105 eV screening cutoff): 14 min on 16 vCPUs (AMD EPYC).", "G₀W₀@r²SCAN quasiparticle energies with their ground state, 2 runs (36 atoms, 2×2×2 k-mesh): 35 min (2,336 bands, 165 eV screening cutoff) and 1.7 h (4,450 bands, 260 eV screening cutoff) on 60 vCPUs (Intel Xeon).", "r²SCAN single point with band energies (36 atoms, 25 k-points, bands at 8 k-points): 6 s on 16 vCPUs (AMD EPYC).", "r²SCAN+SOC single point with band energies (36 atoms, 25 k-points, with a search for the band edges over many further k-points): 72 s on 16 vCPUs (Intel Xeon).", "Together these used 142 vCPU-hours."]}}